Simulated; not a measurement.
{"fragment": "SiH3Cl", "formula": "SiH3Cl", "covered_by": "Cl*, 12 in the cell, or 8.9 a nm²", "face": "Mo₃Si(110)", "about": "Part of a network of reactions for the thermal atomic layer deposition of Mo3Si on itself. The slab was cut from the crystal at rev-vdW-DF2's lattice (a = 4.891 Å), and is 6.7 Å thick, with its lowest 44% of atoms held and Si outermost. In rev-vdW-DF2 it had the lowest surface energy of 15 endings of 5 low-index faces that aren't polar, each in its smallest cell, at chemical potentials midway between those of the film's equilibria with its two neighbouring solids. In rev-vdW-DF2's tests of this slab with Cl, CO and an adatom, a finer k-mesh than the energies' moved an energy of adsorption by up to 0.008 eV (0.5%), a wider cell (where the site was the same) by 0.005 eV (0.3%), and more held layers by 0.05 eV (3.1%), where the percentages are of those energies' mean size.", "method": "Plane-wave PAW DFT in our DFT code. rev-vdW-DF2 made the structures and vibrations, from starts that learned potentials proposed, and r²SCAN+rVV10, optB88-vdW and RPBE are single points on those structures. optB88-vdW is close kin to rev-vdW-DF2, so their agreement shows little. RPBE has no dispersion, so it binds large fragments too weakly, to the slab and to each other. A star marks what is adsorbed. Energies are electronic, with no zero-point energy unless they say so. PET-MAD ran with D3 dispersion. The slab is Mo48Si24, with its lowest 32 atoms held, in a cell of 1.35 nm² by 27.5 Å, with a dipole correction. Its k-mesh is 2×2 shifted for structures and 3×3 shifted for energies, which are extrapolated from a Gaussian smearing of 0.2 eV. Each energy had a search for lower electronic states. rev-vdW-DF2's also tested for a magnet, and the other methods have spin only where it found one. In a bond or a structure the slab's atoms are marked (s) and the layer's (l), and z is from the slab's highest atom under the layer alone. Atoms count as bonded within 1.22 times the sum of their covalent radii plus 0.1 Å, and hollows of different stacking aren't told apart. Wavenumbers are with the slab held still, so by the reduced mass the stretch of a bond to one of its atoms is too low, by up to about half where that atom is much the lighter. The layer is held still too, so the stretch of a heavy atom's bond to one of its light atoms can be several times too low. The layer's copies are spectators, and whatever the equation names is added to them. Every structure has that same count, which stay whole on the slab but are arranged anew, and its energy is taken against the layer alone, as its own search arranged it, which needn't be the lowest way. What is added can squeeze the spectators into the rest of a small cell, which can cost more than on a wide face at this coverage. Only a metal atom that is added, bare or in a complex, may bond to spectators, and not if one of its ligands is their like. Any other bond to one counts as another species, and so as another step. Whether such a layer would form, or last at a process's temperature, isn't tested here.", "the_layer_alone_in_rev-vdW-DF2": {"copies_by_their_bonds": {"Cl to 1 Mo": 4, "Cl to 1 Si": 4, "Cl to 1 Mo and 1 Si": 4}}, "known_errors": ["Against 9 binding energies of H, O and small molecules on Ru, Rh and Ir, derived from measurements, the mean absolute error was 0.33 eV (29% of the mean size) in rev-vdW-DF2, 0.49 (43%) in r²SCAN+rVV10, 0.33 (29%) in optB88-vdW and 0.29 (25%) in RPBE. In rev-vdW-DF2, all of them were too strong. RPBE's error is mostly that of NH₃ and two alkanes, which it binds too weakly or not at all. In rev-vdW-DF2, 7 differences between them of over 0.2 eV (0.61 on average) were 25% off, and 100% had the right sign. So rev-vdW-DF2 missed our pass mark (0.2 eV and 25%, with differences under 50% off and 85% right in sign). Trends between faces are barely tested. No measured case had a halogen, a precursor or a large ligand, or was on Mo or a compound.", "That check is of clean faces. Among spectators only two values were checked, water's binding among O on Ru and CO's barrier to burning among O on Rh (with 0.44 of a layer, against the measured 0.5), and the mean absolute error was 0.18 eV (20% of the mean size) in rev-vdW-DF2, 0.33 (37%) in r²SCAN+rVV10, 0.18 (21%) in optB88-vdW and 0.27 (30%) in RPBE. These are too few for a pass.", "A lower arrangement may exist. A fragment that is no step's reactant has seldom had such a start.", "Of 161 random states and tops on covered faces, a search twice as long from another seed found one lower by over 0.1 eV for 29 (18%), by 1.12 eV at most, and only a higher one for 25. It found one for 1 of the 2 that had none.", "In 14 random cases with no spin in the narrower cells, VASP's r²SCAN+rVV10 gave the saddles' heights over their two ends within 0.008 eV of this program's on average (1.0% of their mean size), and 0.04 eV at worst."], "search": "The learned potential PET-MAD relaxed 56 starts, and then 72 changes to the lowest. The starts brought the free molecule down onto the layer or into a hole in it, or took its poses from the clean face, so a lower form may lie behind a barrier. Some were set aside, as it broke up (1 start). Another learned potential relaxed the lowest again. DFT relaxed 3 of the proposed structures.", "reaction": "SiH3Cl(g) → SiH3Cl*", "its_energy_eV": {"covered": {"rev-vdW-DF2": -0.24, "r²SCAN+rVV10": -0.33, "optB88-vdW": -0.29, "RPBE": 0.08, "range": "0.41 eV, 174% of their mean size (0.09 eV without RPBE)", "signs": "differ, but only by RPBE's"}, "clean": {"rev-vdW-DF2": -1.57, "r²SCAN+rVV10": -1.69, "optB88-vdW": -1.43, "RPBE": -0.9}}, "rise_from_the_clean_face_eV": {"rev-vdW-DF2": 1.33, "r²SCAN+rVV10": 1.36, "optB88-vdW": 1.14, "RPBE": 0.97, "range": "0.39 eV, 33% of their mean size (0.22 eV without RPBE)", "signs": "agree"}, "in_rev-vdW-DF2": {"bonded": "it lies clear of the slab", "bonded_on_the_clean_face": "Si to 2 Mo and 2 Si; H to 1 Mo (×2)", "bonds_to_the_slab_Å": "none, and the nearest contact is 4.56 Å", "own_bonds_Å": {"Si1–H2": 1.49, "Si1–H3": 1.49, "Si1–H4": 1.49, "Si1–Cl5": 2.07}, "bader_charge_e": 0.01, "bader_charges_e": {"Si1": 2.69, "H2": -0.64, "H3": -0.64, "H4": -0.64, "Cl5": -0.75}, "work_function_eV": {"the_layer_alone": 5.84, "with_it": 5.79}, "wavenumbers_cm-1": "15 30 43 45 57 104 517 640 642 915 922 925 2175 2191 2199", "to_the_nearest_spectators_Å": ["H3–Cl(l) 3.12", "H2–Cl(l) 3.68", "Si1–Cl(l) 3.82"], "structure_Å": "Si1 0.00 0.00 4.81; H2 0.79 -1.07 4.14; H3 -1.25 0.28 4.05; H4 -0.30 -0.38 6.22; Cl5 1.14 1.73 4.83; Cl(l) -3.65 0.47 2.08; Cl(l) 1.30 -3.67 1.59; Cl(l) 1.80 0.49 1.48"}, "notes": ["SiH3Cl* is bound differently on the clean face (Si to 2 Mo and 2 Si; H to 1 Mo (×2)), so the two faces' values are of unlike states."], "run_times": ["a search for a fragment's layers with the learned potential PET-MAD (92 atoms): 3,029 s on 16 vCPUs (AMD EPYC).", "anneals by molecular dynamics, and relaxations with a learned potential, and not DFT (84 atoms): 100 s on one shared H100.", "relaxations with a learned potential, and not DFT, 2 runs (84 to 89 atoms): 2 s each on one shared H100.", "rev-vdW-DF2 relaxation of a slab in our DFT code, 8 runs (84 to 89 atoms): 72 to 516 s each on 16 vCPUs (AMD EPYC, Intel Xeon).", "rev-vdW-DF2 single point on a slab in our DFT code, with a search for lower electronic states, 4 runs (84 to 89 atoms): 27 to 433 s each on 16 vCPUs (AMD EPYC, Intel Xeon).", "a search for a fragment's poses with the learned potential PET-MAD (77 atoms): 253 s on 16 vCPUs (AMD EPYC).", "a search for a fragment's poses among spectators with the learned potential PET-MAD (89 atoms): 604 s on 16 vCPUs (AMD EPYC).", "r²SCAN+rVV10 single point on a slab in our DFT code, with a search for lower electronic states, 2 runs (84 to 89 atoms): 142 to 223 s each on 16 vCPUs (AMD EPYC).", "optB88-vdW single point on a slab in our DFT code, with a search for lower electronic states, 2 runs (84 to 89 atoms): 58 to 103 s each on 16 vCPUs (AMD EPYC, Intel Xeon).", "RPBE single point on a slab in our DFT code, with a search for lower electronic states, 2 runs (84 to 89 atoms): 50 s each on 16 vCPUs (AMD EPYC).", "rev-vdW-DF2 force constants of an adsorbate by finite differences in our DFT code (89 atoms): 479 s on 16 vCPUs (AMD EPYC)."]}